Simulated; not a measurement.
{"formula": "Mg3PtAg2", "space_group": "P4/mmm", "property": "relaxed structure and formation energy", "method": {"name": "r²SCAN", "program": "our DFT code", "known_error": "On alloys and other crystals with few anions or none in our tests, it missed measured formation enthalpies by 0.05 eV per atom and volumes by 1.5% on average. Its competing phases and elements may have used any of our builds. Put on one zero, their energies agreed within 0.13 meV per atom in nine of ten, but about one magnetic run in fifty ended in another state."}, "notes": ["A learned potential took the relaxation's first steps, and DFT finished it. No distortion of lower symmetry was looked for, except any that an order of spins or orbitals brings, so the crystal may be unstable against one.", "The values with spin–orbit coupling rest on a further run, with no atom moved. All the others leave it out. In our tests on six compounds, our DFT code and VASP differed by 0.01 eV per atom on average in the coupling's effect on the formation energy.", "The hull is built from a list of measured and predicted phases of these elements, in the same method. Most of those were relaxed by a learned potential and then loosely by DFT, which in a few left the potential's cell as it was.", "In our tests the cohesive energies of 22 transition metals missed by 0.4 eV per atom on average, and a compound carries its elements' errors in proportion.", "The states at the Fermi level are averaged over about 0.1 eV.", "A label such as Mg1 counts that element's sites, in the structure's order.", "The formation energy is relative to hcp Mg, fcc Pt and fcc Ag."], "caution": "Some of these results are doubtful; see the notes after them.", "values": {"formation_energy_eV_per_atom": -0.441, "energy_above_hull_meV_per_atom": 18, "cohesive_energy_eV_per_atom": 3.2, "band_gap_eV": 0.0, "states_at_fermi_level_per_eV_per_atom": 0.3, "unenhanced_sommerfeld_coefficient_mJ_per_K2_per_mol_of_atoms": 0.71, "density_g_per_cm3": 7.8, "volume_Å3_per_atom": 17.16, "magnetic_order": "none", "formation_energy_with_spin_orbit_eV_per_atom": -0.427, "band_gap_with_spin_orbit_eV": 0.0, "states_at_fermi_level_with_spin_orbit_per_eV_per_atom": 0.31, "dimensions_of_bonding": 3, "is_polar": false, "nearest_neighbours_Å": {"Mg–Pt": 2.73, "Mg–Ag": 2.86}, "neighbours": {"Mg1": "8 Ag at 2.86 Å and 4 Mg at 3.21 Å", "Mg2": "4 Pt at 2.73 Å, 4 Ag at 2.86 Å and 5 Mg (1 at 3.03 and 4 at 3.21 Å)", "Pt": "8 Mg at 2.73 Å, 4 Pt at 3.21 Å and 2 Ag at 3.26 Å", "Ag": "8 Mg at 2.86 Å, 4 Ag at 3.21 Å and 1 Pt at 3.26 Å"}, "lowest_mixture_of_other_formulas": [{"formula": "Mg2PtAg", "space_group": "Fm-3m", "share_of_atoms": 0.667, "formation_energy_eV_per_atom": -0.583, "structure_is_from": "the Materials Project"}, {"formula": "MgAg", "space_group": "Pm-3m", "share_of_atoms": 0.333, "formation_energy_eV_per_atom": -0.211, "structure_is_from": "the Materials Project"}], "energy_above_that_mixture_meV_per_atom": 18}, "structure": {"cell": {"a": 3.206, "c": 10.016}, "sites": [["Mg", "1a", 0, 0, 0], ["Mg", "2g", 0, 0, 0.3489], ["Pt", "1d", 0.5, 0.5, 0.5], ["Ag", "2h", 0.5, 0.5, 0.1745]], "relaxed_in": "r²SCAN", "before_relaxation": {"source": "a calculated one from the Alexandria database", "space_group": "P4/mmm", "cell": {"a": 3.256, "c": 9.987}, "sites": [["Mg", "1a", 0, 0, 0], ["Mg", "2g", 0, 0, 0.3499], ["Pt", "1d", 0.5, 0.5, 0.5], ["Ag", "2h", 0.5, 0.5, 0.1744]]}}, "notes_on_the_results": {"notes": ["Another structure of this formula, one from Alexandria in space group P-3m1, lies 13 meV per atom below the crystal. That structure has a formation energy of −0.454 eV per atom and 17.0 Å³ per atom, and is listed with 12 atoms in its primitive cell. On its own mesh of k-points, that structure's gap is zero in r²SCAN.", "No lower state came from starting with parallel or opposed spins."]}, "run_times": {"relaxation_and_ground_state": ["The learned potential PET-MAD, first guess at the structure, which DFT may not use (6 atoms): 13 s on 4 vCPUs (AMD EPYC).", "Our DFT code, r²SCAN single point, 12 runs: from 6 s (6 atoms, 100 k-points, spin-polarised) to 20 s (12 atoms, 200 k-points, spin-polarised, light settings) on 4 vCPUs (AMD EPYC), summing to 2.4 min.", "Our DFT code, r²SCAN relaxation (6 atoms, 384 k-points, 5 steps): 11 s on 4 vCPUs (AMD EPYC).", "Our DFT code, r²SCAN single point with band energies (6 atoms, 432 k-points, bands at 211 k-points): 16 s on 4 vCPUs (AMD EPYC).", "Our DFT code, r²SCAN single point with density of states (6 atoms, 243 k-points, 1,944-point k-mesh for the density of states): 8 s on 4 vCPUs (AMD EPYC).", "Our DFT code, r²SCAN+SOC single point with density of states (6 atoms, 243 k-points, 1,944-point k-mesh for the density of states): 13 s on 16 vCPUs (AMD EPYC).", "Together these used 16 vCPU-minutes."]}}